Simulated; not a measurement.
{"formula": "C18H10FeN6Pd", "space_group": "Pnnm", "property": "relaxed structure and formation energy", "method": {"name": "r²SCAN+rVV10", "program": "dft", "known_error": "On molecular and organic crystals with hydrogen in our tests, none with a Hubbard U, it put 14 formation energies 0.1 eV per atom below their measured enthalpies, and made volumes 5% too small, on average. Its competing phases and elements may have used any of our builds. Put on one zero, their energies agreed within 0.13 meV per atom in nine of ten, but about one magnetic run in fifty ended in another state."}, "notes": ["The hull is built from a list of measured and predicted phases of these elements, in the same method. Most of those were relaxed by a learned potential and then loosely by DFT, which in a few left the potential's cell as it was.", "In our tests the cohesive energies of 22 transition metals missed by 0.4 eV per atom on average, and a compound carries its elements' errors in proportion.", "The formation energy leaves out zero-point energy, which matters with so much hydrogen.", "An organic compound can lie far above the hull and still keep, since its bonds change only over high barriers.", "The groups are judged by their atoms' distances, and leave out bonds to metals.", "A label such as C1 counts that element's sites, in the structure's order.", "Our list of phases has no other structure of this formula, so none was compared.", "The gap in r²SCAN+rVV10 is typically 20 to 30% too narrow, by our tests."], "caution": "Some of these results are doubtful; see the notes after them.", "values": {"formation_energy_eV_per_atom": 0.195, "energy_above_hull_meV_per_atom": 350, "cohesive_energy_eV_per_atom": 5.37, "band_gap_eV": 2.09, "gap_is_direct": false, "least_direct_gap_eV": 2.16, "density_g_per_cm3": 1.85, "volume_Å3_per_atom": 11.77, "magnetic_order": "none", "covalent_groups_of_non_metals_per_formula_unit": {"C7H5N": 2, "CN": 4}, "dimensions_of_bonding": 2, "is_polar": false, "nearest_neighbours_Å": {"C–H": 1.07, "C–N": 1.16, "C–C": 1.21, "Fe–N": 1.89, "Pd–C": 1.98}, "neighbours": {"Fe": "6 N (4 at 1.89 and 2 at 1.98 Å) [FeN₆ octahedron]", "Pd": "4 C at 1.98 Å [PdC₄ square]", "C1": "3 C (2 at 1.40 and 1 at 1.42 Å)", "C2 and C5": "1 H at 1.08 Å, 1 N at 1.34 Å and 1 C at 1.38 to 1.40 Å (N–C–C 122 to 123°)", "C3 and C6": "1 H at 1.08 Å and 2 C at 1.38 to 1.40 Å (C–C–C 119 to 120°)", "C4": "2 C at 1.21 and 1.42 Å (178° apart)", "C7": "1 H at 1.07 Å and 1 C at 1.21 Å", "C8": "1 N at 1.16 Å and 1 Pd at 1.98 Å (N–C–Pd 174°)", "N1": "2 C at 1.34 Å (119° apart) and 1 Fe at 1.98 Å", "N2": "1 C at 1.16 Å and 1 Fe at 1.89 Å (C–N–Fe 173°)", "H1, H2, H3, H4 and H5": "1 C at 1.07 to 1.08 Å"}, "lowest_mixture_of_other_formulas": [{"formula": "C", "share_of_atoms": 0.458}, {"formula": "NH3", "space_group": "P2_13", "share_of_atoms": 0.259, "formation_energy_eV_per_atom": -0.365, "structure_is_from": "the Materials Project"}, {"formula": "C3H6N6", "space_group": "P2_1/c", "share_of_atoms": 0.208, "formation_energy_eV_per_atom": -0.23}, {"formula": "FeN", "space_group": "F-43m", "share_of_atoms": 0.037, "formation_energy_eV_per_atom": -0.187, "structure_is_from": "the Materials Project"}, {"formula": "FePd3", "space_group": "Pm-3m", "share_of_atoms": 0.037, "formation_energy_eV_per_atom": -0.155, "structure_is_from": "the Materials Project"}], "energy_above_that_mixture_meV_per_atom": 350}, "structure": {"cell": {"a": 7.077, "b": 16.955, "c": 7.066}, "sites": [["Fe", "2a", 0, 0, 0], ["Pd", "2c", 0, 0.5, 0], ["C", "4g", 0.0622, 0.2486, 0], ["C", "4g", 0.0915, 0.167, 0], ["C", "4g", 0.1243, 0.7236, 0], ["C", "4g", 0.2176, 0.3014, 0], ["C", "4g", 0.2289, 0.8577, 0], ["C", "4g", 0.27, 0.7779, 0], ["C", "4g", 0.3451, 0.3487, 0], ["C", "8h", 0.1961, 0.5124, 0.1967], ["N", "4g", 0.0508, 0.8851, 0], ["N", "8h", 0.186, 0.0129, 0.1893], ["H", "4g", 0.1512, 0.6607, 0], ["H", "4g", 0.2329, 0.1428, 0], ["H", "4g", 0.3394, 0.9017, 0], ["H", "4g", 0.4161, 0.759, 0], ["H", "4g", 0.4553, 0.3916, 0]], "relaxed_in": "r²SCAN+rVV10", "before_relaxation": {"source": "a measured one from the Crystallography Open Database", "space_group": "P2_12_12", "cell": {"a": 7.299, "b": 17.639, "c": 7.468}, "sites": [["Fe", "2a", 0, 0, 0.2434], ["Pd", "2b", 0, 0.5, 0.238], ["C", "4c", 0.0482, 0.2444, 0.2542], ["C", "4c", 0.0719, 0.1668, 0.2429], ["C", "4c", 0.1261, 0.7252, 0.2422], ["C", "4c", 0.166, 0.8343, 0.7018], ["C", "4c", 0.1969, 0.5091, 0.0563], ["C", "4c", 0.2002, 0.5087, 0.4172], ["C", "4c", 0.203, 0.2931, 0.278], ["C", "4c", 0.2227, 0.2714, 0.7809], ["C", "4c", 0.2461, 0.3491, 0.7921], ["N", "4c", 0.0794, 0.8795, 0.2198], ["N", "4c", 0.1949, 0.0107, 0.4694], ["N", "4c", 0.2105, 0.0126, 0.0667], ["H", "4c", 0.0637, 0.8663, 0.6836], ["H", "4c", 0.1088, 0.2494, 0.7901], ["H", "4c", 0.1429, 0.6737, 0.251], ["H", "4c", 0.15, 0.3806, 0.8102], ["H", "4c", 0.1842, 0.1428, 0.252]]}}, "measured": ["The calculation began from the structure of COD 7061450 (Terrero et al., New Journal of Chemistry, 2022, doi:10.1039/D2NJ01214F)."], "notes_on_the_results": {"notes": ["DFT reaches this structure both by itself and after a learned potential has taken the relaxation's first steps. No distortion of lower symmetry was looked for, except any that an order of spins or orbitals brings, so the crystal may be unstable against one.", "Its volume ends 12% smaller than in the measured structure from which it began. The calculation leaves out thermal and zero-point expansion.", "An atom of Fe has a shortest bond of 1.89 Å, against 2.04 in the starting structure. So it may have ended in a lower spin state than the real crystal's, and then the structure, moments and gap aren't the real one's.", "The crystal's relaxation began in space group P2_12_12 with 72 atoms in the primitive cell, and ended within 0.03 Å of the higher symmetry of space group Pnnm.", "The strongest bonds, judged by their lengths, form layers, and the shortest contact between those is C–H at 2.89 Å. Between atoms other than H it is C–C at 3.28 Å.", "The formation energy is relative to ferromagnetic bcc Fe, fcc Pd (ferromagnetic in r²SCAN+rVV10, unlike the real metal; the moments lower that metal by about 10 meV per Pd atom), graphite, N₂ molecules and H₂ molecules.", "No moments survive from a start with parallel spins.", "The band gap is indirect, from the zone-boundary point k = (0.5, 0, 0.5) to Γ. The least direct gap lies at Γ. Here k is in the reciprocal axes of the conventional cell."]}, "run_times": {"relaxation_and_ground_state": ["The learned potential PET-OMat, first guess at the structure, which DFT may not use (72 atoms): 29 s on 4 vCPUs (AMD EPYC).", "r²SCAN+rVV10 single point, 21 runs: from 16 s (72 atoms, 18 k-points, light settings) to 2.1 min (144 atoms, 32 k-points, spin-polarised, light settings) on 16 vCPUs (AMD EPYC), summing to 18 min.", "r²SCAN+rVV10 relaxation, 16 runs: from 27 s (72 atoms, 60 k-points, 2 steps) to 12 min (144 atoms, 16 k-points, spin-polarised, 15 steps) on 16 vCPUs (AMD EPYC), summing to 48 min.", "r²SCAN+rVV10 single point with band energies, 2 runs (72 atoms, 12 k-points): 22 s (bands at 16 k-points) and 37 s (bands at 33 k-points) on 16 vCPUs (AMD EPYC).", "Together these used 18 vCPU-hours."]}}